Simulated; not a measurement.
{"formula": "AgInTe2", "space_group": "I-42d", "property": "relaxed structure and ground state", "method": {"name": "revPBE+D3", "program": "dft", "in_general": "The crystal is relaxed with density functional theory in a plane-wave PAW code, using revPBE+D3, with spin. That is revPBE, a GGA functional, with the D3(BJ) correction for dispersion forces. DFT starts from a learned potential's guess (PET-MAD or PET-OMat) where that lies near the starting structure, and from the starting structure too where the guess goes far. A few collinear magnetic orders are tried wherever a moment survives, and the relaxation keeps the starting symmetry unless such an order lowers it. All this is at 0 K, for perfectly ordered crystals, without zero-point energy, spin–orbit coupling or a Hubbard U.", "caveats": ["Spin–orbit coupling, which is left out, may narrow or close this gap. In our tests on 257 tellurides, pooled over methods from PBE and r²SCAN to hybrids and G₀W₀, it took 0.2 eV off the gap in the median, and up to 0.6."]}, "structure": {"cell": {"a": 6.447, "c": 12.708}, "sites": [["Ag", "4a", 0, 0, 0], ["In", "4b", 0, 0, 0.5], ["Te", "8d", 0.2435, 0.25, 0.125]], "relaxed_in": "revPBE+D3", "starting_structure": "a measured one from the Crystallography Open Database", "before_relaxation": {"space_group": "I-42d", "cell": {"a": 6.467, "c": 12.633}, "sites": [["Ag", "4a", 0, 0, 0], ["In", "4b", 0, 0, 0.5], ["Te", "8d", 0.2618, 0.25, 0.125]]}}, "values": {"volume_Å3_per_atom": 33.01, "density_g_per_cm3": 6.01, "formation_energy_eV_per_atom": -0.122, "band_gap_eV": 0.27, "least_direct_gap_eV": 0.27, "magnetic_order": "none"}, "measured": ["Measured at an unlisted temperature: a = 6.467 Å and c = 12.633 Å (Kasiviswanathan et al., Journal of Materials Science Letters, 1986; COD 1509412). The relaxed volume is the same. In the measured cell, the relaxed fractional coordinates put every atom within 0.12 Å of its measured place."], "notes_on_the_results": {"notes": ["Relaxed AgInTe₂: space group I-42d, 8 atoms in the primitive cell, 33.01 Å³ per atom, 6.01 g/cm³", "Neighbours: Ag has 4 Te at 2.75 Å [AgTe₄ tetrahedron]. In has 4 Te at 2.80 Å [InTe₄ tetrahedron]. Te has 2 Ag at 2.75 Å and 2 In at 2.80 Å.", "Formation energy: −0.122 eV per atom, from fcc Ag (space group Fm-3m), fcc In (space group Fm-3m, not its usual form) and trigonal Te (space group P3_121).", "Magnetism: no moments survive from a start with parallel spins.", "Band gap (revPBE+D3): 0.27 eV, direct, at Γ. Spin–orbit coupling, which is left out, may narrow or close this gap. In our tests on 257 tellurides, pooled over methods from PBE and r²SCAN to hybrids and G₀W₀, it took 0.2 eV off the gap in the median, and up to 0.6."]}, "run_times": {"this_calculation": ["revPBE+D3 single point, 5 runs (8 atoms): from 4 s (75 k-points, light settings) to 9 s (75 k-points, spin-polarised, light settings) on 4 vCPUs (AMD EPYC), summing to 35 s.", "revPBE+D3 relaxation (8 atoms, 75 k-points, 6 steps): 28 s on 4 vCPUs (AMD EPYC).", "revPBE+D3 single point with band energies, 3 runs (8 atoms, 5×5×5 k-mesh): from 7 s (bands at 3 k-points) to 22 s (bands at 61 k-points) on 4 vCPUs (AMD EPYC), summing to 38 s.", "s-dftd3, D3 dispersion energies at several volumes (8 atoms): 1 s on 4 vCPUs (Intel Xeon).", "Together these used 6.8 vCPU-minutes."]}}